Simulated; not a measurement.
{"material": "amorphous SiO₂", "defect": "Ga in place of Si", "method": "These results are calculated by density functional theory, in the hybrid HSE06 unless a key names another functional. The film is modelled by 6 periodic cells, with no surface, which were chosen from 12 for a low energy, a wide gap and few dangling bonds. First the learned potential PET-MAD-S 1.6 quenched them from the melt at about 80 K/ps, with springs to keep hot anions from pairing. r²SCAN then aged each by keeping whichever of over 100 local disturbances lowered it, and r²SCAN+rVV10 relaxed it to zero stress. Plain r²SCAN then relaxed its atoms once more. Each site is a random Si atom of a cell. The film only relaxes about the defect, and isn't melted or annealed with it, so an impurity that was there during growth may be bonded otherwise. Our plane-wave PAW DFT code relaxed each charge at fixed volume and spin, first in r²SCAN (500 eV) from distorted starts and from the neighbouring charges' structures, and then in HSE06 (450 eV) from the best of those, at the k-point (¼, ¼, ¼), with Γ too for the band edges. Spin–orbit coupling and zero-point motion are left out. Charged cells have Kumagai and Oba's correction, and vertical levels that of Gake et al., both in our own code, with the film's dielectric constants from perturbation theory in r²SCAN, at Γ in one to three of its cells.", "known_error": "In our tests, mostly on vacancies, H and main-group guests in oxides and nitrides, a site's thermodynamic level in HSE06 moved by 0.05 eV in VASP at the same structures (root mean square), by 0.2 in a cell four times as large, and by 0.2 with 60% more starts, which moved a mean of six sites by 0.1. Most hardly moved, and a few by 1 eV or more. Those starts moved HSE06's vertical levels by 0.4 eV, and formation energies in both HSE06 and r²SCAN by 0.2, apart from two sites in Si₃N₄. Where we compared them, HSE06's gaps of such cells lay from about 1.5 eV under measured ones (SiO₂ and AlN) to about 1 over (Nb₂O₅), so whether a level near an edge is in a real film's gap isn't settled.", "check_against_measurements": "In HSE06, eleven vertical levels in amorphous oxides were 0.9 eV from measured absorption, photoemission and detrapping energies (root mean square), which misses our bar of 0.6, though an absorption also has the attraction that these leave out. The error in a change was 1.2 eV, against 2.1 for predicting none. HSE06's thermodynamic levels in two silicate glasses failed against redox potentials in melts: under 80% of pairs were in order, and changes were worse than predicting none. A melt compensates each charge and these cells don't, and the errors follow the defect's charge, by about 1 eV for each unit.", "warnings": ["Some of these results are doubtful; see the notes after them."], "definitions": "A level is the Fermi level at which two relaxed charges are equal in energy, whatever barrier lies between them. A vertical level keeps the atoms of its first charge, and has no attraction between electron and hole. Each method's edges are its own highest filled and lowest empty levels of the same cell with nothing added. They can be tail states, and they and the film's own traps can lie on the miscoordinated atoms that a fast quench leaves. U is the level at which a charge gains an electron less that at which it loses one. It is given only at sites where every carrier is on or beside the defect, and the spin on the Ga changes in both steps with no bond between anions made or broken, so its mean needn't be the difference of the mean levels. A carrier counts as spread if under about half of it lies in a sphere of 15 atoms' volume. So small a cell can't hold a shallow, hydrogen-like state. A state with no unpaired electron is spin-restricted. Each method has its own state of each charge, which is the lowest that it found, except that one with a spread carrier has to be 0.7 eV lower to count, and one with a carrier trapped elsewhere 0.5 eV. Charges that weren't tried can be lower, as the film itself can trap further carriers. A bond is any contact within 0.45 Å of the covalent radii's sum that no third atom bridges at over 80°. Formation energies have the Fermi level at the method's own valence edge, and exchange atoms with α-Ga and Si. They leave out what the glass itself gained, where undoing the defect shows a gain. If the Ga held all the change, its formal valence would be the charge plus 4. An atom's spin or share is that in its Voronoi cell.", "charges_tried": ["0", "−1", "−2"], "charges_left_out_as_too_large_for_the_cell": ["−3"], "site": "1 of 6", "place_angstrom": [6.75, 4.14, 7.05], "bonds_of_the_Si_that_was_there_in_r2scan": "O at 1.60, O at 1.61, O at 1.62, O at 1.63 Å", "the_host_cells_atoms_by_number_of_bonds_in_r2scan": {"O": {"2": 72}, "Si": {"4": 36}}, "structure_before_relaxing_made_from_the_r2scan_host": {"lattice_angstrom": [[11.376, -0.183, 0.083], [-0.183, 11.779, 0.377], [0.083, 0.377, 11.96]], "positions_angstrom": {"O1": [1.97, 9.82, 11.91], "O2": [2.3, 9.64, 4.19], "O3": [10.48, 2.21, 10.49], "O4": [1.3, 4.61, 3.98], "O5": [5.87, 3.27, 6.01], "O6": [4.55, 8.43, 3.78], "O7": [4.61, 11.02, 4.01], "O8": [11.03, 9.3, 10.87], "O9": [1.16, 7.24, 3.78], "O10": [1.61, 10.75, 9.49], "O11": [3.93, 6.27, 11.7], "O12": [4.97, 10.13, 6.44], "O13": [10.45, 5.49, 7.13], "O14": [9.49, 6.19, 12.12], "O15": [6.29, 6.56, 4.25], "O16": [8.74, 8.62, 4.32], "O17": [3.85, 6.69, 9.14], "O18": [0.23, 9.35, 2.57], "O19": [5.28, 1.68, 1.22], "O20": [6.49, 10.69, 10.13], "O21": [9.2, 9.83, 6.56], "O22": [8.81, 4.47, 2.39], "O23": [4.32, 10.02, 8.95], "O24": [0.41, 2.1, 4.07], "O25": [6.4, 5.69, 6.76], "O26": [2.71, 11.08, 7.15], "O27": [5.01, 6.68, 1.91], "O28": [6.47, 3.86, 8.61], "O29": [10.86, 10.85, 0.69], "O30": [0.01, 9.15, 5.22], "O31": [6.12, 5.9, 10.27], "O32": [1.33, 6.48, 8.06], "O33": [1.57, 1.25, 7.79], "O34": [4.58, 4.18, 1.63], "O35": [8.68, 10.7, 11.4], "O36": [2.53, 0.57, 12.23], "O37": [7.26, 2.81, 3.79], "O38": [0.4, 1.68, 1.44], "O39": [8.39, 0.94, 9.36], "O40": [8.34, 3.88, 6.79], "O41": [9.13, 7.06, 2.36], "O42": [0.98, 3.34, 6.29], "O43": [11.14, 4.56, 11.08], "O44": [3.51, 9.99, 1.9], "O45": [5.22, 8.38, 10.73], "O46": [10.27, 3.97, 5.01], "O47": [10.62, 11.44, 3.35], "O48": [2.98, 8.46, 7.41], "O49": [6.85, 8.41, 2.46], "O50": [8.49, 4.7, 10.19], "O51": [8.59, 6.02, 5.35], "O52": [1.84, 8.19, 9.87], "O53": [10.85, 8.11, 7.69], "O54": [10.34, 6.46, 9.56], "O55": [6.0, 0.86, 5.24], "O56": [10.48, 1.89, 7.87], "O57": [2.49, 5.82, 1.98], "O58": [6.36, 3.37, 11.1], "O59": [7.77, 2.43, 1.17], "O60": [2.82, 2.29, 1.79], "O61": [9.56, 1.97, 2.91], "O62": [0.11, 10.85, 7.28], "O63": [9.08, 9.69, 2.03], "O64": [10.58, 11.65, 9.97], "O65": [0.95, 3.55, 8.92], "O66": [7.04, 0.82, 11.59], "O67": [11.23, 5.51, 2.11], "O68": [4.67, 2.54, 3.69], "O69": [4.29, 10.86, 11.42], "O70": [7.08, 10.49, 5.05], "O71": [1.66, 2.88, 11.32], "O72": [7.17, 8.11, 6.27], "Si73": [8.43, 8.43, 2.76], "Si74": [10.99, 1.27, 2.9], "Si75": [2.52, 7.44, 8.6], "Si76": [9.83, 5.47, 10.72], "Si77": [10.29, 10.69, 11.25], "Si78": [1.83, 1.63, 0.7], "Si79": [5.08, 9.95, 10.34], "Si80": [5.96, 2.37, 4.67], "Si81": [9.43, 4.84, 6.08], "Si82": [3.73, 9.78, 3.46], "Si83": [5.6, 11.08, 5.29], "Si84": [8.33, 2.94, 2.59], "Si85": [7.11, 6.62, 5.65], "Si86": [11.09, 6.58, 8.14], "Si87": [2.96, 10.51, 0.49], "Si88": [1.41, 11.43, 8.04], "Si89": [4.35, 2.66, 2.11], "Si90": [10.75, 9.39, 6.72], "Si91": [0.4, 3.38, 10.44], "Si92": [3.75, 9.9, 7.46], "Si93": [4.8, 6.82, 10.46], "Si94": [0.4, 3.55, 4.8], "Si95": [1.25, 9.54, 10.5], "Si96": [0.92, 8.83, 3.95], "Si97": [9.98, 1.26, 9.28], "Si98": [6.57, 1.88, 0.26], "Si99": [9.66, 5.68, 1.75], "Si100": [1.19, 5.85, 2.94], "Si101": [0.66, 2.57, 7.66], "Si102": [8.03, 9.31, 5.59], "Si103": [5.67, 7.51, 3.1], "Si104": [7.53, 11.69, 10.82], "Si105": [10.56, 10.31, 2.19], "Si106": [3.94, 5.63, 1.33], "Si107": [6.88, 4.48, 10.05], "Ga108": [6.75, 4.14, 7.05]}}, "gap_in_hse06_ev": 7.56, "gap_in_r2scan_ev": 6.42, "levels": [{"charges": "0/−1", "above_valence_edge_in_hse06_ev": 1.7, "below_conduction_edge_in_hse06_ev": 5.86, "above_valence_edge_in_r2scan_ev": 1.01, "notes_on_hse06": ["Here the spin changes on the atoms beside the Ga, and hardly on the Ga itself."]}, {"charges": "−1/−2", "above_valence_edge_in_hse06_ev": 9.27, "below_conduction_edge_in_hse06_ev": -1.71, "above_valence_edge_in_r2scan_ev": 8.21, "notes_on_hse06": ["Here it lies above the conduction edge, so charge −2 is at best metastable."]}], "vertical_levels": [{"from_charge": "0", "to_charge": "−1", "above_valence_edge_in_hse06_ev": 3.44, "below_conduction_edge_in_hse06_ev": 4.12}, {"from_charge": "−1", "to_charge": "0", "above_valence_edge_in_hse06_ev": 0.64, "below_conduction_edge_in_hse06_ev": 6.92}, {"from_charge": "−2", "to_charge": "−1", "above_valence_edge_in_hse06_ev": 7.15, "below_conduction_edge_in_hse06_ev": 0.41}], "states_in_hse06": [{"charge": "0", "unpaired_electrons": 1, "carriers": "on or beside the defect", "lowest_of_the_charges_tried_at_fermi_levels": "below 1.70 eV", "formation_energy_in_r2scan_ev": 6.12, "bonds_of_the_added_Ga": "O at 1.75, O at 1.79, O at 1.80, O at 1.98 Å", "atoms_with_most_spin": [{"atom": "O25", "spin": 0.78, "from_the_added_atom_angstrom": 2.0, "bonds": "Si at 1.68, Ga at 1.98 Å"}, {"atom": "O5", "spin": 0.18, "from_the_added_atom_angstrom": 1.8, "bonds": "Si at 1.61, Ga at 1.80 Å"}], "other_minima": [{"uncorrected_energy_over_this_in_hse06_ev": 0.07, "unpaired_electrons": 1}], "unpaired_electrons_tried_in_either_method": [1], "starts": {"HSE06": 3, "r²SCAN": 10}, "largest_force_ev_per_angstrom": 0.022, "relaxed_positions_of_atoms_that_moved_over_0.15_angstrom": {"O5": [5.75, 3.31, 5.89], "O13": [10.5, 5.69, 6.99], "O14": [9.62, 6.31, 12.08], "O22": [8.81, 4.36, 2.16], "O25": [6.14, 5.63, 6.61], "O28": [6.38, 3.82, 8.92], "O31": [6.17, 6.02, 10.37], "O40": [8.59, 3.83, 6.99], "O51": [8.48, 5.83, 5.33], "O53": [11.01, 8.21, 7.73], "O58": [6.54, 3.61, 11.43], "O59": [7.85, 2.06, 1.29], "O61": [9.62, 2.01, 3.07], "O66": [6.97, 0.91, 11.41], "Si85": [7.06, 6.54, 5.53], "Si107": [6.92, 4.58, 10.21], "Ga108": [6.82, 3.88, 7.22]}}, {"charge": "−1", "unpaired_electrons": 0, "lowest_of_the_charges_tried_at_fermi_levels": "above 1.70 eV", "formation_energy_in_r2scan_ev": 7.13, "correction_included_in_hse06_ev": 0.4, "bonds_of_the_added_Ga": "O at 1.79, O at 1.80, O at 1.82, O at 1.84 Å", "unpaired_electrons_tried_in_either_method": [0], "starts": {"HSE06": 1, "r²SCAN": 8}, "largest_force_ev_per_angstrom": 0.014, "relaxed_positions_of_atoms_that_moved_over_0.15_angstrom": {"O3": [10.35, 2.3, 10.4], "O5": [5.61, 3.27, 5.91], "O22": [8.81, 4.32, 2.21], "O25": [6.31, 5.82, 6.95], "O27": [5.07, 6.55, 1.99], "O28": [6.4, 3.73, 8.91], "O39": [8.4, 0.87, 9.22], "O40": [8.44, 3.75, 6.87], "O41": [9.07, 6.92, 2.46], "O58": [6.52, 3.61, 11.44], "O59": [7.78, 2.06, 1.33], "O61": [9.54, 1.95, 3.1], "O66": [6.97, 0.92, 11.4], "O68": [4.61, 2.41, 3.6], "Si85": [7.05, 6.6, 5.8], "Ga108": [6.65, 4.04, 7.17]}}, {"charge": "−2", "unpaired_electrons": 1, "carriers": "on or beside the defect", "formation_energy_in_r2scan_ev": 15.34, "correction_included_in_hse06_ev": 1.63, "bonds_of_the_added_Ga": "O at 1.89, O at 1.94, O at 2.00, O at 2.02 Å", "atoms_with_most_spin": [{"atom": "Ga108", "spin": 0.48}, {"atom": "O5", "spin": 0.15, "from_the_added_atom_angstrom": 2.0, "bonds": "Si at 1.56, Ga at 2.02 Å"}], "unpaired_electrons_tried_in_either_method": [1], "starts": {"HSE06": 1, "r²SCAN": 12}, "largest_force_ev_per_angstrom": 0.022, "relaxed_positions_of_atoms_that_moved_over_0.15_angstrom": {"O3": [10.29, 2.34, 10.3], "O5": [5.38, 3.37, 5.7], "O6": [4.45, 8.31, 3.76], "O7": [4.71, 10.89, 3.99], "O13": [10.6, 5.78, 6.93], "O14": [9.68, 6.34, 12.08], "O15": [6.19, 6.48, 4.42], "O19": [5.14, 1.68, 0.85], "O22": [8.82, 4.28, 2.06], "O25": [6.38, 5.58, 6.98], "O27": [5.06, 6.55, 2.0], "O28": [6.33, 3.79, 9.03], "O31": [6.21, 6.08, 10.46], "O33": [1.73, 1.27, 7.76], "O37": [7.17, 2.95, 3.75], "O39": [8.45, 0.79, 9.09], "O40": [8.7, 3.91, 7.19], "O41": [9.01, 6.88, 2.42], "O48": [3.13, 8.46, 7.41], "O49": [6.82, 8.33, 2.63], "O50": [8.55, 4.96, 10.16], "O51": [8.5, 5.87, 5.38], "O53": [11.11, 8.26, 7.77], "O54": [10.52, 6.52, 9.51], "O55": [6.11, 0.87, 5.07], "O56": [10.62, 1.74, 7.74], "O58": [6.75, 3.74, 11.55], "O59": [7.72, 1.93, 1.4], "O60": [2.72, 2.29, 1.63], "O61": [9.54, 1.99, 3.09], "O62": [0.09, 10.99, 7.22], "O63": [9.06, 9.53, 2.05], "O64": [10.66, 11.76, 10.07], "O66": [7.04, 1.0, 11.28], "O68": [4.67, 2.23, 3.4], "O71": [1.45, 2.72, 11.24], "Si73": [8.41, 8.29, 2.85], "Si76": [9.92, 5.59, 10.67], "Si78": [1.69, 1.56, 0.66], "Si80": [5.83, 2.41, 4.55], "Si85": [7.02, 6.41, 5.84], "Si86": [11.24, 6.67, 8.07], "Si89": [4.28, 2.58, 1.9], "Si102": [8.05, 9.17, 5.65], "Si103": [5.65, 7.38, 3.23], "Si104": [7.55, 11.73, 10.66], "Si107": [6.94, 4.63, 10.19], "Ga108": [6.71, 3.67, 7.18]}}], "notes_on_the_results": {"warnings": ["HSE06 often shares a hole between two O in silica, as at five of our six sites of Al there, where spin resonance finds it on one."]}}